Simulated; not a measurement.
{"formula": "BaZnO2", "space_group": "Cmcm", "property": "relaxed structure and formation energy", "method": {"name": "r²SCAN", "program": "dft", "known_error": "On oxides and halides in our tests, it missed measured formation enthalpies by 0.07 eV per atom and volumes by 1% on average. Its competing phases and elements may have used one too. Put on one zero, their energies agreed within 0.13 meV per atom in nine of ten, but about one magnetic run in fifty ended in another state."}, "notes": ["A learned potential took the relaxation's first steps, and DFT finished it. No distortion of lower symmetry was looked for, except any that an order of spins or orbitals brings, so the crystal may be unstable against one.", "The hull is built from a list of measured and predicted phases of these elements, in the same method. Most of those were relaxed by a learned potential and then loosely by DFT, which in a few left the potential's cell as it was.", "A label such as O1 counts that element's sites, in the structure's order.", "The formation energy is relative to bcc Ba, hcp Zn and O₂ molecules.", "The gap in r²SCAN is typically 20 to 30% too narrow, by our tests."], "structure": {"cell": {"a": 3.478, "b": 11.986, "c": 5.945}, "sites": [["Ba", "4c", 0, 0.3728, 0.25], ["Zn", "4c", 0, 0.1073, 0.25], ["O", "4a", 0, 0, 0], ["O", "4c", 0, 0.691, 0.25]], "relaxed_in": "r²SCAN", "before_relaxation": {"source": "a calculated one from the Alexandria database", "space_group": "Cmcm", "cell": {"a": 3.536, "b": 12.137, "c": 6.041}, "sites": [["Ba", "4c", 0, 0.3736, 0.25], ["Zn", "4c", 0, 0.108, 0.25], ["O", "4a", 0, 0, 0], ["O", "4c", 0, 0.6925, 0.25]]}}, "values": {"formation_energy_eV_per_atom": -2.256, "energy_above_hull_meV_per_atom": 6, "cohesive_energy_eV_per_atom": 4.55, "band_gap_eV": 2.82, "gap_is_direct": true, "least_direct_gap_eV": 2.82, "density_g_per_cm3": 6.29, "volume_Å3_per_atom": 15.49, "magnetic_order": "none", "dimensions_of_bonding": 3, "is_polar": false, "nearest_neighbours_Å": {"Zn–O": 1.97, "Ba–O": 2.75}, "neighbours": {"Ba": "8 O (4 at 2.75, 2 at 2.79 and 2 at 3.07 Å)", "Zn": "4 O (2 at 1.97 and 2 at 2.01 Å) [ZnO₄ tetrahedron, angles 98 to 120°]", "O1": "2 Zn at 1.97 Å (180° apart) and 4 Ba at 2.75 Å", "O2": "2 Zn at 2.01 Å (120° apart) and 4 Ba (2 at 2.79 and 2 at 3.07 Å)"}, "shortest_distances_of_other_pairs_Å": {"Ba–Zn": 3.18, "Ba–Ba": 3.48, "Zn–Zn": 3.48}, "lowest_mixture_of_other_formulas": [{"formula": "Ba2ZnO3", "space_group": "C2/c", "share_of_atoms": 0.75, "formation_energy_eV_per_atom": -2.456, "structure_is_from": "the Materials Project"}, {"formula": "ZnO", "space_group": "P6_3mc", "share_of_atoms": 0.25, "formation_energy_eV_per_atom": -1.636, "structure_is_from": "the Materials Project"}], "energy_above_that_mixture_meV_per_atom": -5}, "measured": ["Measured on BaZnO2 (P3121): volume 16.84 Å³/atom (diffraction).", "Measured on BaZnO2 (P3121): volume 17.00 Å³/atom (diffraction)."], "notes_on_the_results": {"notes": ["Through its 8 O, Ba shares faces with 2 Ba, edges with 6 Ba and 7 Zn, and corners with 6 Ba and 2 Zn. Through its 4 O, Zn shares edges with 7 Ba, and corners with 2 Ba and 4 Zn (Zn–O–Zn 120 to 180°).", "The crystal lies 6 meV per atom above another structure of this formula, a measured one (COD 1540010) in space group P3_121. That structure has a formation energy of −2.263 eV per atom and 16.8 Å³ per atom, and is listed with 12 atoms in its primitive cell. On its own mesh of k-points, that structure's gap is 2.9 eV in r²SCAN.", "No moments survive from a start with parallel spins.", "The band gap is direct, at Γ."]}, "run_times": {"relaxation_and_ground_state": ["The learned potential PET-MAD, first guess at the structure, which DFT may not use (8 atoms): 11 s on 4 vCPUs (AMD EPYC).", "r²SCAN single point, 2 runs (8 atoms): 8 s (80 k-points, spin-polarised) and 9 s (384 k-points) on 4 vCPUs (AMD EPYC).", "r²SCAN relaxation (8 atoms, 80 k-points, 5 steps): 7 s on 4 vCPUs (AMD EPYC).", "r²SCAN single point with band energies, 2 runs (8 atoms, 80 k-points): 5 s (bands at 15 k-points) and 10 s (bands at 115 k-points) on 4 vCPUs (AMD EPYC).", "Together these used 3.3 vCPU-minutes."]}}